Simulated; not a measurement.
{"material": "NaAuIn2", "space_group": "Cmcm (63)", "method": "Plane-wave PAW DFT in our DFT code, on a perfect, fully ordered crystal, which may really be disordered, or stable only at another pressure or temperature. The main method, r²SCAN, relaxed it at 0 K within its space group, and searched its primitive cell for a lower electronic or magnetic state. Its Fermi surface is in r²SCAN, PBEsol, LAK (the meta-GGA of Lebeda, Aschebrock and Kümmel), HSE06 and r²SCAN with spin–orbit coupling, all from that structure and any moments, with no further search. Spin–orbit coupling is left out unless it's named. The interpolated bands were cut into sheets at a row of energies, for a thermal mean at 295 K, and Chambers's formula was summed over the electrons' semiclassical orbits on them, without magnetic breakdown. Except in any section on phonons, the scattering isn't calculated. Every state is assumed to have either the same mean free path λ or the same relaxation time, whose size then cancels from the weak-field Hall coefficient. In r²SCAN, PBEsol, LAK, HSE06 and r²SCAN with spin–orbit coupling the sheets are the program's coarser ones, since the run with the usual ones failed. The Hall tensors for assumed scattering in r²SCAN, PBEsol, LAK, HSE06 and r²SCAN with spin–orbit coupling, at 295 K, and any bands' parts of them, come instead from further runs, in which our own code summed the weak-field limit of Chambers's formula over the sheets' triangles, with no orbits. Those sheets were cut at the usual accuracy.", "definitions": "The Hall tensor R is that of E = (R B) × J, and is negative for electrons. Its mean is a third of its trace. The Hall density is 1/|eR|, from that mean, and counts the carriers only for a single round pocket. ρλ is the resistivity times an equal path, and its mean is that of the mean conductivity. The Hall mobility is the size of the mean R over the mean resistivity, so in an anisotropic metal it mixes directions. It's left out where the anisotropy is extreme, or puts it above the mobility for every choice of axes. The ballistic conductance is per area of the named plane. x lies along a, y in the plane of a and b, and z at right angles to both.", "tests": "Our tests, as shares of a Hall tensor's largest component (or of 0.5e-10 m³/C, if that is more), for assumed scattering: in the main method, finer meshes and sheets moved about 4,000 metals' tensors at 0 K by a median 0.3%, about one in 100 by over 10%, and the worst by 56%. Our own sum over the triangles stands in for the orbits where the usual sheets failed, where ρλ differs over tenfold between directions, or where the tensors at 0 and 295 K lie very far apart. In PBEsol, VASP with BoltzTraP2 repeated 131 cells of up to 8 atoms within a median 2.5% for equal paths and 5% for equal times, though a tenth were over about 20% off, and the worst 73%. The finer settings moved the mean transverse magnetoresistance at 100 T nm by a median 0.3% of itself and up to 20%, where it's over 0.001%. HSE06's k-mesh is twice as coarse as the others', and neither it nor the phonons' meshes were tested.", "lab_check": "Our Hall coefficients missed their lab check, which was fixed beforehand for equal paths. In 15 nonmagnetic compounds at room temperature, two of them silicides and none an aluminide, the main method's differed from the measured ones by a median 59%, with one sign wrong, and 5 of 14 elements' signs were wrong too. For equal times the compounds' differed by 57%, with no sign wrong. With the phonons' own scattering they differed by 39%, with no sign wrong, in the 14 that gave a value. Most of the measurements are of films or were read off figures, and three doubtful ones were left out. Other studies of three of our worst misses, which we looked for only afterwards, differ from those used by up to tenfold and lie nearer to ours, so these figures may overstate our errors up to twofold.", "doubts": ["Some of these results are doubtful; see the notes after them."], "with_the_phonons'_scattering": "Its phonons weren't calculated, so its stability is unchecked too.", "Hall_coefficient_at_295_K_for_assumed_scattering_1e-10_m3_C": {"r²SCAN": {"equal_mean_free_paths": {"field along a": -1.67, "field along b": 1.42, "field along c": 1.57, "mean": 0.44}, "equal_relaxation_times": {"field along a": -2.66, "field along b": -0.358, "field along c": 2.25, "mean": -0.254}}, "PBEsol": {"equal_mean_free_paths": {"field along a": -1.5, "field along b": 1.95, "field along c": 1.51, "mean": 0.653}, "equal_relaxation_times": {"field along a": -1.75, "field along b": 0.161, "field along c": 2.5, "mean": 0.303}}, "LAK": {"equal_mean_free_paths": {"field along a": -4.19, "field along b": 1.32, "field along c": 1.86, "mean": -0.337}, "equal_relaxation_times": {"field along a": -3.98, "field along b": -0.603, "field along c": 2.25, "mean": -0.777}}, "HSE06": {"equal_mean_free_paths": {"field along a": -0.179, "field along b": 1.16, "field along c": 1.86, "mean": 0.945}, "equal_relaxation_times": {"field along a": -2.18, "field along b": -0.663, "field along c": 2.36, "mean": -0.16}}, "r²SCAN with spin–orbit coupling": {"equal_mean_free_paths": {"field along a": -1.23, "field along b": 1.29, "field along c": -0.042, "mean": 0.005}, "equal_relaxation_times": {"field along a": -2.07, "field along b": 0.325, "field along c": 1.7, "mean": -0.017}}}, "its_mean_for_equal_paths": {"sign": "The methods disagree on its sign.", "range_across_methods_1e-10_m3_C": 1.28, "as_percent_of_their_mean_size": 270.0, "equal_times_give_the_opposite_sign_in": ["r²SCAN", "HSE06"]}, "from_that_mean": {"PBEsol": {"sign": "as of holes", "Hall_density_1e22_per_cm3": 9.55, "Hall_density_per_atom": 2.21, "Hall_mobility_for_each_nm_of_path_cm2_V_s": 0.385}}, "by_band_in_r²SCAN_for_equal_paths": {"about": "The bands near the Fermi level, upwards in energy, but for those with next to no part. Two that a screw axis sticks together on a face of the zone count as one.", "bands": [{"percent_of_the_conductivity": 0.0, "part_of_the_mean_Hall_coefficient_1e-10_m3_C": 0.031}, {"percent_of_the_conductivity": 52.7, "part_of_the_mean_Hall_coefficient_1e-10_m3_C": 2.49}, {"percent_of_the_conductivity": 47.2, "part_of_the_mean_Hall_coefficient_1e-10_m3_C": -2.08}]}, "magnetoresistance": {"about": "The rise of the resistivity in a field, in % and to no finer than 0.001, for equal paths. It depends only on the field times the path. A mean is over fields and currents along x, y and z. These values have no lab check.", "transverse_mean": {"r²SCAN": {"100 T nm": 2.8, "1000 T nm": 57.0}, "PBEsol": {"100 T nm": 2.8, "1000 T nm": 57.0}, "LAK": {"100 T nm": 2.6, "1000 T nm": 54.0}, "HSE06": {"100 T nm": 2.9, "1000 T nm": 57.0}, "r²SCAN with spin–orbit coupling": {"100 T nm": 2.9, "1000 T nm": 69.0}}, "longitudinal_mean": {"r²SCAN": {"100 T nm": 1.4, "1000 T nm": 28.0}, "PBEsol": {"100 T nm": 1.4, "1000 T nm": 28.0}, "LAK": {"100 T nm": 1.2, "1000 T nm": 26.0}, "HSE06": {"100 T nm": 1.4, "1000 T nm": 27.0}, "r²SCAN with spin–orbit coupling": {"100 T nm": 1.0, "1000 T nm": 21.0}}, "in_r²SCAN_at_100_T_nm": {"field along x": {"current along x": 0.64, "current along y": 3.2, "current along z": 2.5}, "field along y": {"current along x": 1.5, "current along y": 2.0, "current along z": 4.3}, "field along z": {"current along x": 1.4, "current along y": 3.8, "current along z": 1.4}}}, "Fermi_surface": {"r²SCAN": {"rho_lambda_1e-16_ohm_m2": {"along a": 15.7, "along b": 26.8, "along c": 15.4, "mean": 18.1}, "mean_speed_1e5_m_s": 8.71, "ballistic_conductance_1e15_S_m2": {"(001)": 0.475, "(100)": 0.465, "(010)": 0.313, "(110)": 0.443, "(101)": 0.452, "(011)": 0.42, "(111)": 0.435}}, "PBEsol": {"rho_lambda_1e-16_ohm_m2": {"along a": 15.4, "along b": 24.0, "along c": 14.3, "mean": 17.0}, "mean_speed_1e5_m_s": 8.48, "ballistic_conductance_1e15_S_m2": {"(001)": 0.507, "(100)": 0.476, "(010)": 0.343, "(110)": 0.46, "(101)": 0.477, "(011)": 0.452, "(111)": 0.46}}, "LAK": {"rho_lambda_1e-16_ohm_m2": {"along a": 16.3, "along b": 29.4, "along c": 16.0, "mean": 19.0}, "mean_speed_1e5_m_s": 8.79, "ballistic_conductance_1e15_S_m2": {"(001)": 0.456, "(100)": 0.448, "(010)": 0.29, "(110)": 0.425, "(101)": 0.433, "(011)": 0.401, "(111)": 0.417}}, "HSE06": {"rho_lambda_1e-16_ohm_m2": {"along a": 15.6, "along b": 27.0, "along c": 16.6, "mean": 18.6}, "mean_speed_1e5_m_s": 9.54, "ballistic_conductance_1e15_S_m2": {"(001)": 0.453, "(100)": 0.464, "(010)": 0.308, "(110)": 0.442, "(101)": 0.446, "(011)": 0.403, "(111)": 0.43}}, "r²SCAN with spin–orbit coupling": {"rho_lambda_1e-16_ohm_m2": {"along a": 16.2, "along b": 29.8, "along c": 17.1, "mean": 19.5}, "mean_speed_1e5_m_s": 8.41, "ballistic_conductance_1e15_S_m2": {"(001)": 0.429, "(100)": 0.443, "(010)": 0.285, "(110)": 0.417, "(101)": 0.428, "(011)": 0.383, "(111)": 0.41}}}, "at_0_K": {"Hall_coefficient_1e-10_m3_C": {"r²SCAN": {"equal_mean_free_paths": {"field along a": 0.228, "field along b": 1.27, "field along c": 1.59, "mean": 1.03}, "equal_relaxation_times": {"field along a": -1.68, "field along b": -0.48, "field along c": 2.33, "mean": 0.055}}}, "largest_change_of_a_component_with_finer_meshes_and_sheets_in_r²SCAN": {"equal_mean_free_paths": {"1e-10_m3_C": 0.007, "percent_of_the_largest_component": 0.5}, "equal_relaxation_times": {"1e-10_m3_C": 0.012, "percent_of_the_largest_component": 0.5}}}, "copper_calculated_likewise": {"Hall_coefficient_at_295_K_1e-10_m3_C": {"with_the_phonons'_scattering": {"r²SCAN": -0.399, "PBEsol": -0.389, "RPBE": -0.477}, "equal_mean_free_paths": {"r²SCAN": -0.357, "PBEsol": -0.358, "LAK": -0.35, "HSE06": -0.375}, "equal_relaxation_times": {"r²SCAN": -0.452, "PBEsol": -0.453, "LAK": -0.444, "HSE06": -0.472}}, "transverse_magnetoresistance_at_100_T_nm_percent": {"r²SCAN": 0.027, "PBEsol": 0.027, "LAK": 0.027, "HSE06": 0.028}}, "structure_in_r²SCAN": {"conventional_cell": {"lengths_A": [4.5039, 10.3832, 7.923], "angles_deg": [90.0, 90.0, 90.0]}, "primitive_vectors_A": [[2.2519, -5.1916, 0.0], [2.2519, 5.1916, 0.0], [0.0, 0.0, 7.923]], "fractional_sites": [["Na", 0.9307, 0.0693, 0.25], ["Na", 0.0693, 0.9307, 0.75], ["Au", 0.2162, 0.7838, 0.25], ["Au", 0.7838, 0.2162, 0.75], ["In", 0.6402, 0.3598, 0.0527], ["In", 0.3598, 0.6402, 0.5527], ["In", 0.6402, 0.3598, 0.4473], ["In", 0.3598, 0.6402, 0.9473]]}, "notes_on_the_results": {"doubts": ["The mean Hall coefficient's sign depends on the scattering: r²SCAN's for equal paths is the opposite of that for equal times, and so may be wrong.", "In r²SCAN its bands' parts of the mean Hall coefficient for equal paths nearly cancel, so unequal scattering could change even its sign."]}, "run_times": ["r²SCAN relaxation of the crystal, with a search for lower electronic states, in our DFT code (8 atoms): 261 s on 32 vCPUs (Intel Xeon).", "r²SCAN Fermi sheets at 295 K, with their orbits in a magnetic field, in our DFT code, in which at least one calculation stopped for want of memory: 62 s on 16 vCPUs (AMD EPYC).", "r²SCAN Fermi sheets at 295 K, with their orbits in a magnetic field, in our DFT code (8 atoms): 66 s on 16 vCPUs (Intel Xeon).", "r²SCAN Fermi sheets at 0 K, with their orbits in a magnetic field, in our DFT code, 2 runs (8 atoms): 48 to 178 s each on 16 vCPUs (Intel Xeon).", "PBEsol Fermi sheets at 295 K, with their orbits in a magnetic field, in our DFT code, in which at least one calculation stopped for want of memory: 100 s on 16 vCPUs (Intel Xeon).", "PBEsol Fermi sheets at 295 K, with their orbits in a magnetic field, in our DFT code (8 atoms): 34 s on 16 vCPUs (AMD EPYC).", "LAK Fermi sheets at 295 K, with their orbits in a magnetic field, in our DFT code, in which at least one calculation stopped for want of memory: 50 s on 16 vCPUs (AMD EPYC).", "LAK Fermi sheets at 295 K, with their orbits in a magnetic field, in our DFT code (8 atoms): 80 s on 16 vCPUs (Intel Xeon).", "HSE06 Fermi sheets at 295 K, with their orbits in a magnetic field, in our DFT code, in which at least one calculation stopped for want of memory: 89 s on 16 vCPUs (AMD EPYC).", "HSE06 Fermi sheets at 295 K, with their orbits in a magnetic field, in our DFT code (8 atoms): 50 s on 16 vCPUs (AMD EPYC).", "r²SCAN with spin–orbit coupling Fermi sheets at 295 K, with their orbits in a magnetic field, in our DFT code, in which at least one calculation stopped for want of memory: 166 s on 16 vCPUs (AMD EPYC).", "r²SCAN with spin–orbit coupling Fermi sheets at 295 K, with their orbits in a magnetic field, in our DFT code (8 atoms): 135 s on 16 vCPUs (Intel Xeon).", "r²SCAN Fermi sheets at 295 K, for the sum over their triangles, in our DFT code (8 atoms): 661 s on 16 vCPUs (Intel Xeon).", "PBEsol Fermi sheets at 295 K, for the sum over their triangles, in our DFT code (8 atoms): 308 s on 16 vCPUs (Intel Xeon).", "LAK Fermi sheets at 295 K, for the sum over their triangles, in our DFT code (8 atoms): 215 s on 16 vCPUs (AMD EPYC).", "HSE06 Fermi sheets at 295 K, for the sum over their triangles, in our DFT code (8 atoms): 1,039 s on 16 vCPUs (Intel Xeon).", "r²SCAN with spin–orbit coupling Fermi sheets at 295 K, for the sum over their triangles, in our DFT code (8 atoms): 1,054 s on 16 vCPUs (Intel Xeon 6975P-C)."]}